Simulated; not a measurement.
{"formula": "HfIr2Cu", "space_group": "P4/mmm", "property": "electric field gradients and quadrupole couplings", "method": {"name": "r²SCAN", "program": "dft", "known_error": "These runs use's own PAW data, which differ from the ground state's."}, "notes": ["The gradients are for atoms at rest. Vzz is the tensor's principal value of largest size. A coupling is the size of eQVzz/h, for the isotope's tabulated quadrupole moment Q (Stone, IAEA, INDC(NDS)-0833, 2021).", "Spin–orbit coupling is left out, which can move the gradients at and beside Hf and Ir. In our tests it moved some heavy elements' by next to nothing, and Bi's in Bi₂Se₃ by over half."], "caution": "Some of these results are doubtful; see the notes after them.", "values": {"sites": {"Hf": {"Vzz_1e21_V_per_m2": -9.06, "asymmetry": 0.0, "isotope": "177Hf", "quadrupole_coupling_size_MHz": 738, "highest_NQR_line_MHz": 158}, "Ir": {"Vzz_1e21_V_per_m2": 12.3, "asymmetry": 0.7, "Vzz_axis": "along c", "isotope": "191Ir", "quadrupole_coupling_size_MHz": 242, "highest_NQR_line_MHz": 131}, "Cu": {"Vzz_1e21_V_per_m2": -1.96, "asymmetry": 0.0, "isotope": "63Cu", "quadrupole_coupling_size_MHz": 10.4, "highest_NQR_line_MHz": 5.21}}}, "structure": {"cell": {"a": 3.984, "c": 3.743}, "sites": [["Hf", "1a", 0, 0, 0], ["Ir", "2e", 0, 0.5, 0.5], ["Cu", "1c", 0.5, 0.5, 0]], "relaxed_in": "r²SCAN", "starting_structure": "a calculated one from the Alexandria database"}, "ground_state": {"method": "r²SCAN", "program": "dft", "energy_above_hull_meV_per_atom": 51, "magnetic_order": "none"}, "notes_on_the_results": {"notes": ["By Löwdin's projections in the DFT code, Ir's d orbitals hold 8.09 electrons, and dxy + dx²−y² − (dxz + dyz)/2 − dz² is −0.16, with z along the axis of Vzz. These counts move charge from anions to cations, so they compare only between sites with like neighbours, and to about 0.03 electron. A positive imbalance makes Vzz more positive, but uneven p orbitals, which aren't counted, often outweigh it.", "The gradient at Ir is less sure than the known error says.", "At Hf and Cu, a coarser mesh of k-points may change the gradient by up to a quarter, or by 0.04 × 10²¹ V/m² where it is small."]}, "run_times": {"this_property": ["r²SCAN single point with electric field gradients (4 atoms, 16,464 k-points): 63 s on 4 vCPUs (Intel Xeon).", "r²SCAN single point with electric field gradients on a coarser k-mesh as a check (4 atoms, 6,656 k-points): 87 s on 4 vCPUs (Intel Xeon).", "r²SCAN single point (4 atoms, 3,528 k-points): 28 s on 4 vCPUs (AMD EPYC).", "Together these used 12 vCPU-minutes."]}}